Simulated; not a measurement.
{"material": "amorphous Si₀.₉Zn₀.₁O₁.₉ on GaN", "family": "amorphous insulators on GaN and silicon carbide", "design": {"channel": "GaN", "host": "Si", "guest": "Zn", "share": 0.1, "nitrogen": 0}, "what": "one periodic stack of amorphous Si₀.₉Zn₀.₁O₁.₉ and GaN(0001), with two interfaces", "formula": "Ga120Zn4H18N120O89Si38", "method": "Quenched from the melt with the learned potential PET-MAD, and partly relaxed in r²SCAN with the channel's inner planes held. The barriers use this stack's line-up, HSE06 edges for the channel, and dielectric-dependent PBE0 edges for the vibrating glass. The channel is two mirrored halves, whose backs are capped with hydrogen and face each other across a gap.", "check_against_measurements": {"summary": "Barriers for holes were compared with 18 photoemission values from three groups, mostly of simple oxides on GaN. A change of insulator within one group's values was 0.63 eV off, against 1.03 eV for predicting no change, but among the metal oxides alone it was hardly better than predicting no change. Barriers for electrons failed the same check (1.6 eV off, no better than no change), and oxynitrides, the interface's own dipole and the other properties are unchecked.", "properties": {"barrier for holes": {"bar": "missed, with an error in a change of 0.63 eV, where 0.5 was allowed and predicting no change gives 1.03", "least_change_taken_as_resolved": "0.65 eV"}}, "failed": {"barrier for electrons": "an error in a change of 1.63 eV, against a bar of 0.50 and 1.60 for predicting no change"}}, "known_limit": "Against 12 measured cases on GaN and SiC, ten of this method's conduction edges were within about 0.8 eV, as often high as low. MgO's was about 3 eV too low, and that of an oxide of Al and Ti 1.5 eV too high. So a change in the barrier for electrons between insulators was no better than predicting none.", "caveats": ["By our own rule, a cell is partly crystallised if its cations' strongest Bragg peak is over half a perfect crystal's. Glassy ones have 0.15 to 0.4 of it, and some lie between.", "The hybrid's gaps of these glasses can miss those of real films by about 2 eV either way. Silica's is 9.9 eV against a measured 8.9 (Afanas'ev and Stesmans, 2000), and MgO's barriers on GaN are 2.3 eV for holes and 0.1 for electrons, against a measured 1.2 and 2.8 (Supardan and colleagues, 2019)."], "against_photoemission": "This very pair wasn't compared. In the check's SiO₂ on GaN, the barrier for holes is within 0.1 eV of the median of 2 series of measurements (whose values span 1.2 eV). This design may miss by another amount.", "quench_ps": 13.8, "partly_crystallised": false, "strongest_bragg_peak_of_the_cations": 0.188, "barriers_ev": {"electrons": 3.094, "holes": 2.654}, "r2scan_gap_at_one_k_point_ev": 2.424, "largest_force_left_ev_angstrom": 0.119, "structure_from_learned_potential": {"lattice_angstrom": [[9.567, 5.524, 0.0], [-9.567, 5.524, 0.0], [0.0, 0.0, 47.514]], "sites_fractional": [["Ga", 0.0084, 0.5133, 0.5923], ["Ga", 0.1691, 0.8412, 0.5881], ["Ga", 0.9998, 0.0028, 0.5885], ["Ga", 0.1699, 0.3389, 0.5916], ["Ga", 0.3318, 0.6756, 0.5931], ["Ga", 0.3356, 0.169, 0.5883], ["Ga", 0.4954, 0.5028, 0.5923], ["Ga", 0.6671, 0.8355, 0.5917], ["Ga", 0.5049, 0.0071, 0.5905], ["Ga", 0.6707, 0.3361, 0.5901], ["Ga", 0.8334, 0.6712, 0.5881], ["Ga", 0.8364, 0.1704, 0.5892], ["N", 0.1684, 0.672, 0.576], ["N", 0.339, 0.0044, 0.5757], ["N", 0.1669, 0.1715, 0.5769], ["N", 0.3313, 0.5073, 0.5779], ["N", 0.5015, 0.8365, 0.5785], ["N", 0.5052, 0.3404, 0.5776], ["N", 0.6626, 0.6662, 0.577], ["N", 0.8317, 0.003, 0.5763], ["N", 0.672, 0.173, 0.5757], ["N", 0.8378, 0.5047, 0.5779], ["N", 0.0001, 0.8375, 0.5754], ["N", 0.0037, 0.3418, 0.5789], ["Ga", 0.1672, 0.6666, 0.5358], ["Ga", 0.3346, 0.0004, 0.5353], ["Ga", 0.1665, 0.1676, 0.5358], ["Ga", 0.3332, 0.5016, 0.5367], ["Ga", 0.4999, 0.8331, 0.5369], ["Ga", 0.5015, 0.3353, 0.5362], ["Ga", 0.6651, 0.6663, 0.5361], ["Ga", 0.8322, 0.9998, 0.5356], ["Ga", 0.6671, 0.1672, 0.5354], ["Ga", 0.8345, 0.5003, 0.5362], ["Ga", 0.0002, 0.8338, 0.535], ["Ga", 0.001, 0.3351, 0.5366], ["N", 0.0, 0.5, 0.5224], ["N", 0.1667, 0.8333, 0.5224], ["N", 0.0, 0.0, 0.5224], ["N", 0.1667, 0.3333, 0.5224], ["N", 0.3333, 0.6667, 0.5224], ["N", 0.3333, 0.1667, 0.5224], ["N", 0.5, 0.5, 0.5224], ["N", 0.6667, 0.8333, 0.5224], ["N", 0.5, 0.0, 0.5224], ["N", 0.6667, 0.3333, 0.5224], ["N", 0.8333, 0.6667, 0.5224], ["N", 0.8333, 0.1667, 0.5224], ["Ga", 0.0, 0.5, 0.4812], ["Ga", 0.1667, 0.8333, 0.4812], ["Ga", 0.0, 0.0, 0.4812], ["Ga", 0.1667, 0.3333, 0.4812], ["Ga", 0.3333, 0.6667, 0.4812], ["Ga", 0.3333, 0.1667, 0.4812], ["Ga", 0.5, 0.5, 0.4812], ["Ga", 0.6667, 0.8333, 0.4812], ["Ga", 0.5, 0.0, 0.4812], ["Ga", 0.6667, 0.3333, 0.4812], ["Ga", 0.8333, 0.6667, 0.4812], ["Ga", 0.8333, 0.1667, 0.4812], ["N", 0.1667, 0.6667, 0.4677], ["N", 0.3333, 1.0, 0.4677], ["N", 0.1667, 0.1667, 0.4677], ["N", 0.3333, 0.5, 0.4677], ["N", 0.5, 0.8333, 0.4677], ["N", 0.5, 0.3333, 0.4677], ["N", 0.6667, 0.6667, 0.4677], ["N", 0.8333, 1.0, 0.4677], ["N", 0.6667, 0.1667, 0.4677], ["N", 0.8333, 0.5, 0.4677], ["N", 0.0, 0.8333, 0.4677], ["N", 1.0, 0.3333, 0.4677], ["Ga", 0.1667, 0.6667, 0.4265], ["Ga", 0.3333, 1.0, 0.4265], ["Ga", 0.1667, 0.1667, 0.4265], ["Ga", 0.3333, 0.5, 0.4265], ["Ga", 0.5, 0.8333, 0.4265], ["Ga", 0.5, 0.3333, 0.4265], ["Ga", 0.6667, 0.6667, 0.4265], ["Ga", 0.8333, 1.0, 0.4265], ["Ga", 0.6667, 0.1667, 0.4265], ["Ga", 0.8333, 0.5, 0.4265], ["Ga", 0.0, 0.8333, 0.4265], ["Ga", 1.0, 0.3333, 0.4265], ["N", 0.0, 0.5, 0.4131], ["N", 0.1667, 0.8333, 0.4131], ["N", 0.0, 0.0, 0.4131], ["N", 0.1667, 0.3333, 0.4131], ["N", 0.3333, 0.6667, 0.4131], ["N", 0.3333, 0.1667, 0.4131], ["N", 0.5, 0.5, 0.4131], ["N", 0.6667, 0.8333, 0.4131], ["N", 0.5, 0.0, 0.4131], ["N", 0.6667, 0.3333, 0.4131], ["N", 0.8333, 0.6667, 0.4131], ["N", 0.8333, 0.1667, 0.4131], ["Ga", 0.0, 0.5, 0.3719], ["Ga", 0.1667, 0.8333, 0.3719], ["Ga", 0.0, 0.0, 0.3719], ["Ga", 0.1667, 0.3333, 0.3719], ["Ga", 0.3333, 0.6667, 0.3719], ["Ga", 0.3333, 0.1667, 0.3719], ["Ga", 0.5, 0.5, 0.3719], ["Ga", 0.6667, 0.8333, 0.3719], ["Ga", 0.5, 0.0, 0.3719], ["Ga", 0.6667, 0.3333, 0.3719], ["Ga", 0.8333, 0.6667, 0.3719], ["Ga", 0.8333, 0.1667, 0.3719], ["N", 0.1667, 0.6667, 0.3584], ["N", 0.3333, 1.0, 0.3584], ["N", 0.1667, 0.1667, 0.3584], ["N", 0.3333, 0.5, 0.3584], ["N", 0.5, 0.8333, 0.3584], ["N", 0.5, 0.3333, 0.3584], ["N", 0.6667, 0.6667, 0.3584], ["N", 0.8333, 1.0, 0.3584], ["N", 0.6667, 0.1667, 0.3584], ["N", 0.8333, 0.5, 0.3584], ["N", 0.0, 0.8333, 0.3584], ["N", 1.0, 0.3333, 0.3584], ["H", 0.3333, 1.0, 0.3369], ["H", 0.1667, 0.1667, 0.3369], ["H", 0.3333, 0.5, 0.3369], ["H", 0.5, 0.8333, 0.3369], ["H", 0.6667, 0.6667, 0.3369], ["H", 0.6667, 0.1667, 0.3369], ["H", 0.8333, 0.5, 0.3369], ["H", 0.0, 0.8333, 0.3369], ["H", 1.0, 0.3333, 0.3369], ["Ga", 0.0004, 0.5005, 0.9989], ["Ga", 0.1697, 0.8328, 0.002], ["Ga", 0.99, 0.993, 0.9971], ["Ga", 0.1495, 0.3125, 0.0021], ["Ga", 0.3299, 0.6617, 0.0011], ["Ga", 0.3319, 0.1658, 0.0031], ["Ga", 0.4943, 0.4972, 0.9954], ["Ga", 0.6633, 0.8399, 0.0007], ["Ga", 0.5051, 0.9992, 0.003], ["Ga", 0.6737, 0.3344, 0.0005], ["Ga", 0.8411, 0.6652, 0.9918], ["Ga", 0.8206, 0.1548, 0.0025], ["N", 0.1672, 0.6649, 0.0142], ["N", 0.3385, 0.002, 0.0147], ["N", 0.1643, 0.1555, 0.0158], ["N", 0.3235, 0.4868, 0.0119], ["N", 0.4953, 0.8293, 0.0157], ["N", 0.5025, 0.3347, 0.0115], ["N", 0.6668, 0.6668, 0.008], ["N", 0.8337, 0.9969, 0.0149], ["N", 0.6636, 0.166, 0.0159], ["N", 0.8352, 0.5031, 0.0129], ["N", 0.9984, 0.8291, 0.0116], ["N", 0.9898, 0.3275, 0.0129], ["Ga", 0.1669, 0.6663, 0.0549], ["Ga", 0.3339, 0.0001, 0.0555], ["Ga", 0.1657, 0.1644, 0.0557], ["Ga", 0.3328, 0.498, 0.0538], ["Ga", 0.4997, 0.8328, 0.0558], ["Ga", 0.5011, 0.3344, 0.0539], ["Ga", 0.668, 0.6662, 0.0523], ["Ga", 0.8345, 0.9996, 0.0553], ["Ga", 0.6664, 0.167, 0.056], ["Ga", 0.8345, 0.502, 0.0537], ["Ga", 0.9983, 0.8322, 0.0532], ["Ga", 0.9986, 0.3336, 0.0546], ["N", 0.0, 0.5, 0.0681], ["N", 0.1667, 0.8333, 0.0681], ["N", 0.0, 0.0, 0.0681], ["N", 0.1667, 0.3333, 0.0681], ["N", 0.3333, 0.6667, 0.0681], ["N", 0.3333, 0.1667, 0.0681], ["N", 0.5, 0.5, 0.0681], ["N", 0.6667, 0.8333, 0.0681], ["N", 0.5, 0.0, 0.0681], ["N", 0.6667, 0.3333, 0.0681], ["N", 0.8333, 0.6667, 0.0681], ["N", 0.8333, 0.1667, 0.0681], ["Ga", 0.0, 0.5, 0.1093], ["Ga", 0.1667, 0.8333, 0.1093], ["Ga", 0.0, 0.0, 0.1093], ["Ga", 0.1667, 0.3333, 0.1093], ["Ga", 0.3333, 0.6667, 0.1093], ["Ga", 0.3333, 0.1667, 0.1093], ["Ga", 0.5, 0.5, 0.1093], ["Ga", 0.6667, 0.8333, 0.1093], ["Ga", 0.5, 0.0, 0.1093], ["Ga", 0.6667, 0.3333, 0.1093], ["Ga", 0.8333, 0.6667, 0.1093], ["Ga", 0.8333, 0.1667, 0.1093], ["N", 0.1667, 0.6667, 0.1228], ["N", 0.3333, 1.0, 0.1228], ["N", 0.1667, 0.1667, 0.1228], ["N", 0.3333, 0.5, 0.1228], ["N", 0.5, 0.8333, 0.1228], ["N", 0.5, 0.3333, 0.1228], ["N", 0.6667, 0.6667, 0.1228], ["N", 0.8333, 1.0, 0.1228], ["N", 0.6667, 0.1667, 0.1228], ["N", 0.8333, 0.5, 0.1228], ["N", 0.0, 0.8333, 0.1228], ["N", 1.0, 0.3333, 0.1228], ["Ga", 0.1667, 0.6667, 0.164], ["Ga", 0.3333, 1.0, 0.164], ["Ga", 0.1667, 0.1667, 0.164], ["Ga", 0.3333, 0.5, 0.164], ["Ga", 0.5, 0.8333, 0.164], ["Ga", 0.5, 0.3333, 0.164], ["Ga", 0.6667, 0.6667, 0.164], ["Ga", 0.8333, 1.0, 0.164], ["Ga", 0.6667, 0.1667, 0.164], ["Ga", 0.8333, 0.5, 0.164], ["Ga", 0.0, 0.8333, 0.164], ["Ga", 1.0, 0.3333, 0.164], ["N", 0.0, 0.5, 0.1775], ["N", 0.1667, 0.8333, 0.1775], ["N", 0.0, 0.0, 0.1775], ["N", 0.1667, 0.3333, 0.1775], ["N", 0.3333, 0.6667, 0.1775], ["N", 0.3333, 0.1667, 0.1775], ["N", 0.5, 0.5, 0.1775], ["N", 0.6667, 0.8333, 0.1775], ["N", 0.5, 0.0, 0.1775], ["N", 0.6667, 0.3333, 0.1775], ["N", 0.8333, 0.6667, 0.1775], ["N", 0.8333, 0.1667, 0.1775], ["Ga", 0.0, 0.5, 0.2186], ["Ga", 0.1667, 0.8333, 0.2186], ["Ga", 0.0, 0.0, 0.2186], ["Ga", 0.1667, 0.3333, 0.2186], ["Ga", 0.3333, 0.6667, 0.2186], ["Ga", 0.3333, 0.1667, 0.2186], ["Ga", 0.5, 0.5, 0.2186], ["Ga", 0.6667, 0.8333, 0.2186], ["Ga", 0.5, 0.0, 0.2186], ["Ga", 0.6667, 0.3333, 0.2186], ["Ga", 0.8333, 0.6667, 0.2186], ["Ga", 0.8333, 0.1667, 0.2186], ["N", 0.1667, 0.6667, 0.2321], ["N", 0.3333, 1.0, 0.2321], ["N", 0.1667, 0.1667, 0.2321], ["N", 0.3333, 0.5, 0.2321], ["N", 0.5, 0.8333, 0.2321], ["N", 0.5, 0.3333, 0.2321], ["N", 0.6667, 0.6667, 0.2321], ["N", 0.8333, 1.0, 0.2321], ["N", 0.6667, 0.1667, 0.2321], ["N", 0.8333, 0.5, 0.2321], ["N", 0.0, 0.8333, 0.2321], ["N", 1.0, 0.3333, 0.2321], ["H", 0.3333, 1.0, 0.2536], ["H", 0.1667, 0.1667, 0.2536], ["H", 0.3333, 0.5, 0.2536], ["H", 0.5, 0.8333, 0.2536], ["H", 0.6667, 0.6667, 0.2536], ["H", 0.6667, 0.1667, 0.2536], ["H", 0.8333, 0.5, 0.2536], ["H", 0.0, 0.8333, 0.2536], ["H", 1.0, 0.3333, 0.2536], ["O", 0.1606, 0.0151, 0.666], ["Si", 0.4636, 0.1058, 0.8466], ["Zn", 0.9817, 0.9108, 0.752], ["O", 0.8443, 0.0635, 0.7762], ["O", 0.0476, 0.1753, 0.9718], ["O", 0.1015, 0.4839, 0.7051], ["O", 0.3198, 0.2912, 0.6691], ["Si", 0.2161, 0.8075, 0.9077], ["O", 0.9972, 0.1019, 0.6864], ["O", 0.9236, 0.4436, 0.9141], ["O", 0.6889, 0.563, 0.7219], ["O", 0.6333, 0.0941, 0.9258], ["O", 0.5587, 0.0373, 0.8559], ["O", 0.0558, 0.2252, 0.8132], ["O", 0.852, 0.5346, 0.8091], ["O", 0.3027, 0.9895, 0.84], ["Zn", 0.4148, 0.4918, 0.7954], ["Si", 0.9031, 0.9431, 0.9311], ["O", 0.5943, 0.6843, 0.8712], ["Si", 0.1774, 0.7223, 0.6423], ["O", 0.0604, 0.8982, 0.711], ["Si", 0.2383, 0.8217, 0.8418], ["Si", 0.1656, 0.8302, 0.7068], ["O", 0.1672, 0.3301, 0.6316], ["O", 0.4639, 0.1049, 0.9587], ["O", 0.9188, 0.5026, 0.8611], ["O", 0.7176, 0.3325, 0.6292], ["Si", 0.5704, 0.2046, 0.6893], ["O", 0.0912, 0.7167, 0.8268], ["Si", 0.2994, 0.0129, 0.9485], ["O", 0.1688, 0.8445, 0.626], ["O", 0.4493, 0.4899, 0.6297], ["O", 0.8103, 0.8291, 0.735], ["O", 0.0874, 0.6931, 0.7273], ["Si", 0.3909, 0.4427, 0.9296], ["Si", 0.3809, 0.0998, 0.7366], ["O", 0.851, 0.441, 0.7292], ["O", 0.364, 0.3491, 0.7727], ["Si", 0.915, 0.3846, 0.8826], ["O", 0.4188, 0.3689, 0.9032], ["O", 0.0313, 0.5692, 0.6322], ["O", 0.8384, 0.1773, 0.6298], ["Si", 0.7507, 0.8259, 0.8754], ["O", 0.4831, 0.4642, 0.9574], ["O", 0.4656, 0.2096, 0.8704], ["O", 0.8307, 0.8374, 0.905], ["Si", 0.5383, 0.3427, 0.8907], ["O", 0.6306, 0.3692, 0.779], ["O", 0.0633, 0.7083, 0.9201], ["Si", 0.5611, 0.2033, 0.7857], ["O", 0.6834, 0.1706, 0.6746], ["O", 0.8374, 0.0466, 0.9313], ["O", 0.2173, 0.8701, 0.9651], ["O", 0.0666, 0.0557, 0.9236], ["Si", 0.6954, 0.1769, 0.6404], ["O", 0.9631, 0.98, 0.6266], ["Si", 0.2684, 0.5253, 0.7057], ["O", 0.8193, 0.1769, 0.8324], ["O", 0.2843, 0.4132, 0.7242], ["Si", 0.3177, 0.4131, 0.6504], ["O", 0.6647, 0.1468, 0.7768], ["Si", 0.9993, 0.5417, 0.7127], ["Si", 0.1464, 0.1777, 0.9463], ["Si", 0.7108, 0.5143, 0.7964], ["O", 0.0492, 0.0075, 0.7846], ["O", 0.6191, 0.5268, 0.8225], ["O", 0.1799, 0.7647, 0.6765], ["Si", 0.6787, 0.008, 0.7751], ["O", 0.5439, 0.6551, 0.7492], ["O", 0.4034, 0.6885, 0.9664], ["Si", 0.2586, 0.2921, 0.7468], ["O", 0.6038, 0.3101, 0.918], ["O", 0.2264, 0.3357, 0.9366], ["O", 0.7526, 0.9719, 0.8691], ["O", 0.3429, 0.1651, 0.6254], ["Si", 0.4694, 0.7503, 0.7459], ["O", 0.3525, 0.7958, 0.8267], ["Si", 0.4445, 0.7632, 0.8057], ["O", 0.6438, 0.3738, 0.6863], ["Si", 0.8364, 0.8282, 0.6392], ["O", 0.4249, 0.1229, 0.6733], ["O", 0.2873, 0.1739, 0.7311], ["O", 0.2755, 0.9748, 0.9154], ["Zn", 0.846, 0.5259, 0.646], ["O", 0.8788, 0.8349, 0.6718], ["O", 0.9006, 0.5628, 0.6869], ["Si", 0.9754, 0.5528, 0.8292], ["O", 0.8936, 0.8833, 0.9629], ["Si", 0.986, 0.2968, 0.8324], ["O", 0.3082, 0.5176, 0.6733], ["O", 0.397, 0.58, 0.9171], ["Si", 0.6788, 0.9918, 0.9397], ["O", 0.6664, 0.9934, 0.9743], ["O", 0.7442, 0.6392, 0.7748], ["O", 0.5929, 0.9153, 0.7468], ["Si", 0.7249, 0.0998, 0.8602], ["O", 0.5372, 0.1759, 0.7224], ["O", 0.3302, 0.7753, 0.9208], ["Si", 0.9673, 0.568, 0.9389], ["O", 0.653, 0.4796, 0.8739], ["O", 0.3034, 0.7007, 0.6307], ["Si", 0.6123, 0.2117, 0.9413], ["Si", 0.664, 0.6033, 0.8537], ["O", 0.7732, 0.2316, 0.8818], ["O", 0.0247, 0.3423, 0.8661], ["Si", 0.3088, 0.1472, 0.6577], ["Si", 0.4236, 0.717, 0.9335], ["O", 0.5987, 0.903, 0.8015], ["O", 0.3659, 0.6838, 0.7186], ["O", 0.0235, 0.4443, 0.8172], ["O", 0.0495, 0.5271, 0.9619], ["O", 0.5867, 0.8351, 0.9283], ["Zn", 0.9928, 0.1663, 0.6499], ["O", 0.8584, 0.6009, 0.9561], ["O", 0.834, 0.6837, 0.6276], ["O", 0.2156, 0.7838, 0.8746], ["O", 0.5344, 0.1966, 0.8189], ["O", 0.3053, 0.9436, 0.7228], ["Si", 0.6997, 0.6778, 0.745], ["Si", 0.0199, 0.971, 0.6843], ["O", 0.7221, 0.2989, 0.9653], ["O", 0.3742, 0.7244, 0.7738], ["O", 0.4506, 0.6327, 0.8179], ["O", 0.6932, 0.82, 0.6295], ["O", 0.5585, 0.0495, 0.6271], ["O", 0.8146, 0.7542, 0.8528], ["Si", 0.0107, 0.1298, 0.784], ["Si", 0.7572, 0.482, 0.7081], ["O", 0.2575, 0.1307, 0.9605], ["O", 0.4134, 0.1047, 0.7697], ["O", 0.0976, 0.2295, 0.7572]]}, "structure_after_r2scan": {"lattice_angstrom": [[9.567, 5.524, 0.0], [-9.567, 5.524, 0.0], [0.0, 0.0, 47.514]], "sites_fractional": [["Ga", 0.0084, 0.5127, 0.5923], ["Ga", 0.1686, 0.8404, 0.5885], ["Ga", 0.9993, 0.0018, 0.5886], ["Ga", 0.1693, 0.3381, 0.5917], ["Ga", 0.3316, 0.6753, 0.5931], ["Ga", 0.3348, 0.1683, 0.5885], ["Ga", 0.4941, 0.502, 0.5925], ["Ga", 0.6669, 0.8347, 0.5919], ["Ga", 0.5046, 0.0066, 0.5907], ["Ga", 0.6701, 0.3354, 0.5902], ["Ga", 0.8325, 0.6705, 0.5882], ["Ga", 0.8357, 0.1697, 0.5895], ["N", 0.1682, 0.6719, 0.5761], ["N", 0.3386, 0.0038, 0.5759], ["N", 0.1663, 0.1707, 0.5771], ["N", 0.3306, 0.5067, 0.578], ["N", 0.5017, 0.8364, 0.5786], ["N", 0.5045, 0.3398, 0.5778], ["N", 0.6617, 0.6652, 0.5772], ["N", 0.8315, 0.0027, 0.5764], ["N", 0.6717, 0.1726, 0.5758], ["N", 0.8374, 0.5042, 0.578], ["N", 0.9996, 0.8365, 0.5756], ["N", 0.0031, 0.3409, 0.5789], ["Ga", 0.1672, 0.6667, 0.5358], ["Ga", 0.3346, 0.0003, 0.5355], ["Ga", 0.1664, 0.1676, 0.5358], ["Ga", 0.333, 0.5016, 0.5368], ["Ga", 0.4999, 0.8331, 0.5369], ["Ga", 0.5015, 0.3354, 0.5363], ["Ga", 0.665, 0.6662, 0.5362], ["Ga", 0.8322, 0.9998, 0.5357], ["Ga", 0.6671, 0.1672, 0.5355], ["Ga", 0.8345, 0.5003, 0.5362], ["Ga", 0.0002, 0.8338, 0.5351], ["Ga", 0.001, 0.3351, 0.5366], ["N", 0.0, 0.5, 0.5224], ["N", 0.1667, 0.8333, 0.5224], ["N", 0.0, 0.0, 0.5224], ["N", 0.1667, 0.3333, 0.5224], ["N", 0.3333, 0.6667, 0.5224], ["N", 0.3333, 0.1667, 0.5224], ["N", 0.5, 0.5, 0.5224], ["N", 0.6667, 0.8333, 0.5224], ["N", 0.5, 0.0, 0.5224], ["N", 0.6667, 0.3333, 0.5224], ["N", 0.8333, 0.6667, 0.5224], ["N", 0.8333, 0.1667, 0.5224], ["Ga", 0.0, 0.5, 0.4812], ["Ga", 0.1667, 0.8333, 0.4812], ["Ga", 0.0, 0.0, 0.4812], ["Ga", 0.1667, 0.3333, 0.4812], ["Ga", 0.3333, 0.6667, 0.4812], ["Ga", 0.3333, 0.1667, 0.4812], ["Ga", 0.5, 0.5, 0.4812], ["Ga", 0.6667, 0.8333, 0.4812], ["Ga", 0.5, 0.0, 0.4812], ["Ga", 0.6667, 0.3333, 0.4812], ["Ga", 0.8333, 0.6667, 0.4812], ["Ga", 0.8333, 0.1667, 0.4812], ["N", 0.1667, 0.6667, 0.4677], ["N", 0.3333, 1.0, 0.4677], ["N", 0.1667, 0.1667, 0.4677], ["N", 0.3333, 0.5, 0.4677], ["N", 0.5, 0.8333, 0.4677], ["N", 0.5, 0.3333, 0.4677], ["N", 0.6667, 0.6667, 0.4677], ["N", 0.8333, 1.0, 0.4677], ["N", 0.6667, 0.1667, 0.4677], ["N", 0.8333, 0.5, 0.4677], ["N", 0.0, 0.8333, 0.4677], ["N", 1.0, 0.3333, 0.4677], ["Ga", 0.1667, 0.6667, 0.4265], ["Ga", 0.3333, 1.0, 0.4265], ["Ga", 0.1667, 0.1667, 0.4265], ["Ga", 0.3333, 0.5, 0.4265], ["Ga", 0.5, 0.8333, 0.4265], ["Ga", 0.5, 0.3333, 0.4265], ["Ga", 0.6667, 0.6667, 0.4265], ["Ga", 0.8333, 1.0, 0.4265], ["Ga", 0.6667, 0.1667, 0.4265], ["Ga", 0.8333, 0.5, 0.4265], ["Ga", 0.0, 0.8333, 0.4265], ["Ga", 1.0, 0.3333, 0.4265], ["N", 0.0, 0.5, 0.4131], ["N", 0.1667, 0.8333, 0.4131], ["N", 0.0, 0.0, 0.4131], ["N", 0.1667, 0.3333, 0.4131], ["N", 0.3333, 0.6667, 0.4131], ["N", 0.3333, 0.1667, 0.4131], ["N", 0.5, 0.5, 0.4131], ["N", 0.6667, 0.8333, 0.4131], ["N", 0.5, 0.0, 0.4131], ["N", 0.6667, 0.3333, 0.4131], ["N", 0.8333, 0.6667, 0.4131], ["N", 0.8333, 0.1667, 0.4131], ["Ga", 0.0, 0.5, 0.3719], ["Ga", 0.1667, 0.8333, 0.3719], ["Ga", 0.0, 0.0, 0.3719], ["Ga", 0.1667, 0.3333, 0.3719], ["Ga", 0.3333, 0.6667, 0.3719], ["Ga", 0.3333, 0.1667, 0.3719], ["Ga", 0.5, 0.5, 0.3719], ["Ga", 0.6667, 0.8333, 0.3719], ["Ga", 0.5, 0.0, 0.3719], ["Ga", 0.6667, 0.3333, 0.3719], ["Ga", 0.8333, 0.6667, 0.3719], ["Ga", 0.8333, 0.1667, 0.3719], ["N", 0.1667, 0.6667, 0.3584], ["N", 0.3333, 1.0, 0.3584], ["N", 0.1667, 0.1667, 0.3584], ["N", 0.3333, 0.5, 0.3584], ["N", 0.5, 0.8333, 0.3584], ["N", 0.5, 0.3333, 0.3584], ["N", 0.6667, 0.6667, 0.3584], ["N", 0.8333, 1.0, 0.3584], ["N", 0.6667, 0.1667, 0.3584], ["N", 0.8333, 0.5, 0.3584], ["N", 0.0, 0.8333, 0.3584], ["N", 1.0, 0.3333, 0.3584], ["H", 0.3333, 1.0, 0.3369], ["H", 0.1667, 0.1667, 0.3369], ["H", 0.3333, 0.5, 0.3369], ["H", 0.5, 0.8333, 0.3369], ["H", 0.6667, 0.6667, 0.3369], ["H", 0.6667, 0.1667, 0.3369], ["H", 0.8333, 0.5, 0.3369], ["H", 0.0, 0.8333, 0.3369], ["H", 1.0, 0.3333, 0.3369], ["Ga", 0.0008, 0.4993, 0.9988], ["Ga", 0.1695, 0.832, 0.002], ["Ga", 0.9889, 0.9918, 0.9971], ["Ga", 0.1496, 0.3112, 0.0019], ["Ga", 0.3308, 0.6607, 0.001], ["Ga", 0.332, 0.1646, 0.0029], ["Ga", 0.4944, 0.4957, 0.9954], ["Ga", 0.6635, 0.8393, 0.0004], ["Ga", 0.5053, 0.9981, 0.0029], ["Ga", 0.674, 0.3323, 0.0002], ["Ga", 0.8408, 0.6637, 0.9917], ["Ga", 0.8211, 0.1541, 0.0019], ["N", 0.1679, 0.6642, 0.014], ["N", 0.3387, 0.0014, 0.0146], ["N", 0.1646, 0.1544, 0.0157], ["N", 0.3238, 0.4855, 0.0118], ["N", 0.4958, 0.8284, 0.0156], ["N", 0.503, 0.3333, 0.0114], ["N", 0.6666, 0.6659, 0.0079], ["N", 0.8333, 0.9965, 0.0149], ["N", 0.6643, 0.1644, 0.0158], ["N", 0.8353, 0.5014, 0.0127], ["N", 0.9981, 0.8281, 0.0116], ["N", 0.9903, 0.3263, 0.0128], ["Ga", 0.1669, 0.6663, 0.0547], ["Ga", 0.3339, 0.0001, 0.0554], ["Ga", 0.1657, 0.1643, 0.0556], ["Ga", 0.3327, 0.4978, 0.0537], ["Ga", 0.4997, 0.8328, 0.0557], ["Ga", 0.5011, 0.3343, 0.0538], ["Ga", 0.668, 0.6662, 0.0521], ["Ga", 0.8344, 0.9996, 0.0552], ["Ga", 0.6664, 0.1669, 0.056], ["Ga", 0.8344, 0.5019, 0.0535], ["Ga", 0.9982, 0.8321, 0.0531], ["Ga", 0.9985, 0.3334, 0.0545], ["N", 0.0, 0.5, 0.0681], ["N", 0.1667, 0.8333, 0.0681], ["N", 0.0, 0.0, 0.0681], ["N", 0.1667, 0.3333, 0.0681], ["N", 0.3333, 0.6667, 0.0681], ["N", 0.3333, 0.1667, 0.0681], ["N", 0.5, 0.5, 0.0681], ["N", 0.6667, 0.8333, 0.0681], ["N", 0.5, 0.0, 0.0681], ["N", 0.6667, 0.3333, 0.0681], ["N", 0.8333, 0.6667, 0.0681], ["N", 0.8333, 0.1667, 0.0681], ["Ga", 0.0, 0.5, 0.1093], ["Ga", 0.1667, 0.8333, 0.1093], ["Ga", 0.0, 0.0, 0.1093], ["Ga", 0.1667, 0.3333, 0.1093], ["Ga", 0.3333, 0.6667, 0.1093], ["Ga", 0.3333, 0.1667, 0.1093], ["Ga", 0.5, 0.5, 0.1093], ["Ga", 0.6667, 0.8333, 0.1093], ["Ga", 0.5, 0.0, 0.1093], ["Ga", 0.6667, 0.3333, 0.1093], ["Ga", 0.8333, 0.6667, 0.1093], ["Ga", 0.8333, 0.1667, 0.1093], ["N", 0.1667, 0.6667, 0.1228], ["N", 0.3333, 1.0, 0.1228], ["N", 0.1667, 0.1667, 0.1228], ["N", 0.3333, 0.5, 0.1228], ["N", 0.5, 0.8333, 0.1228], ["N", 0.5, 0.3333, 0.1228], ["N", 0.6667, 0.6667, 0.1228], ["N", 0.8333, 1.0, 0.1228], ["N", 0.6667, 0.1667, 0.1228], ["N", 0.8333, 0.5, 0.1228], ["N", 0.0, 0.8333, 0.1228], ["N", 1.0, 0.3333, 0.1228], ["Ga", 0.1667, 0.6667, 0.164], ["Ga", 0.3333, 1.0, 0.164], ["Ga", 0.1667, 0.1667, 0.164], ["Ga", 0.3333, 0.5, 0.164], ["Ga", 0.5, 0.8333, 0.164], ["Ga", 0.5, 0.3333, 0.164], ["Ga", 0.6667, 0.6667, 0.164], ["Ga", 0.8333, 1.0, 0.164], ["Ga", 0.6667, 0.1667, 0.164], ["Ga", 0.8333, 0.5, 0.164], ["Ga", 0.0, 0.8333, 0.164], ["Ga", 1.0, 0.3333, 0.164], ["N", 0.0, 0.5, 0.1775], ["N", 0.1667, 0.8333, 0.1775], ["N", 0.0, 0.0, 0.1775], ["N", 0.1667, 0.3333, 0.1775], ["N", 0.3333, 0.6667, 0.1775], ["N", 0.3333, 0.1667, 0.1775], ["N", 0.5, 0.5, 0.1775], ["N", 0.6667, 0.8333, 0.1775], ["N", 0.5, 0.0, 0.1775], ["N", 0.6667, 0.3333, 0.1775], ["N", 0.8333, 0.6667, 0.1775], ["N", 0.8333, 0.1667, 0.1775], ["Ga", 0.0, 0.5, 0.2186], ["Ga", 0.1667, 0.8333, 0.2186], ["Ga", 0.0, 0.0, 0.2186], ["Ga", 0.1667, 0.3333, 0.2186], ["Ga", 0.3333, 0.6667, 0.2186], ["Ga", 0.3333, 0.1667, 0.2186], ["Ga", 0.5, 0.5, 0.2186], ["Ga", 0.6667, 0.8333, 0.2186], ["Ga", 0.5, 0.0, 0.2186], ["Ga", 0.6667, 0.3333, 0.2186], ["Ga", 0.8333, 0.6667, 0.2186], ["Ga", 0.8333, 0.1667, 0.2186], ["N", 0.1667, 0.6667, 0.2321], ["N", 0.3333, 1.0, 0.2321], ["N", 0.1667, 0.1667, 0.2321], ["N", 0.3333, 0.5, 0.2321], ["N", 0.5, 0.8333, 0.2321], ["N", 0.5, 0.3333, 0.2321], ["N", 0.6667, 0.6667, 0.2321], ["N", 0.8333, 1.0, 0.2321], ["N", 0.6667, 0.1667, 0.2321], ["N", 0.8333, 0.5, 0.2321], ["N", 0.0, 0.8333, 0.2321], ["N", 1.0, 0.3333, 0.2321], ["H", 0.3333, 1.0, 0.2536], ["H", 0.1667, 0.1667, 0.2536], ["H", 0.3333, 0.5, 0.2536], ["H", 0.5, 0.8333, 0.2536], ["H", 0.6667, 0.6667, 0.2536], ["H", 0.6667, 0.1667, 0.2536], ["H", 0.8333, 0.5, 0.2536], ["H", 0.0, 0.8333, 0.2536], ["H", 1.0, 0.3333, 0.2536], ["O", 0.1599, 0.0136, 0.6661], ["Si", 0.4621, 0.1018, 0.8466], ["Zn", 0.9808, 0.9102, 0.7517], ["O", 0.8428, 0.06, 0.7762], ["O", 0.0473, 0.1738, 0.9717], ["O", 0.0995, 0.4812, 0.7055], ["O", 0.3184, 0.2894, 0.6693], ["Si", 0.2148, 0.8038, 0.9076], ["O", 0.9964, 0.1002, 0.6866], ["O", 0.9227, 0.4393, 0.914], ["O", 0.6884, 0.5618, 0.7221], ["O", 0.6321, 0.0914, 0.9253], ["O", 0.5569, 0.0332, 0.8561], ["O", 0.0534, 0.2199, 0.8133], ["O", 0.8514, 0.5303, 0.8091], ["O", 0.3013, 0.9848, 0.8401], ["Zn", 0.4142, 0.4883, 0.7957], ["Si", 0.9014, 0.9405, 0.9309], ["O", 0.5939, 0.6802, 0.8713], ["Si", 0.1769, 0.72, 0.6424], ["O", 0.0595, 0.896, 0.711], ["Si", 0.2379, 0.8171, 0.8418], ["Si", 0.1645, 0.8279, 0.7069], ["O", 0.1654, 0.3279, 0.6317], ["O", 0.4627, 0.102, 0.9583], ["O", 0.918, 0.4977, 0.861], ["O", 0.7171, 0.3318, 0.6294], ["Si", 0.5694, 0.2033, 0.6894], ["O", 0.0908, 0.7116, 0.8269], ["Si", 0.2979, 0.0102, 0.9482], ["O", 0.167, 0.8419, 0.6263], ["O", 0.4471, 0.4884, 0.6299], ["O", 0.8089, 0.8279, 0.7353], ["O", 0.0862, 0.6913, 0.7275], ["Si", 0.3902, 0.4399, 0.9294], ["Si", 0.3797, 0.0975, 0.7367], ["O", 0.8492, 0.4392, 0.7295], ["O", 0.3622, 0.3457, 0.7729], ["Si", 0.9143, 0.3798, 0.8825], ["O", 0.4182, 0.366, 0.903], ["O", 0.0312, 0.5671, 0.6322], ["O", 0.8375, 0.1759, 0.6301], ["Si", 0.75, 0.822, 0.8752], ["O", 0.4815, 0.461, 0.9573], ["O", 0.4643, 0.2062, 0.8703], ["O", 0.8292, 0.8338, 0.905], ["Si", 0.5374, 0.3398, 0.8905], ["O", 0.6298, 0.366, 0.779], ["O", 0.062, 0.7046, 0.92], ["Si", 0.5599, 0.2001, 0.7857], ["O", 0.6828, 0.1699, 0.6748], ["O", 0.8362, 0.0441, 0.9308], ["O", 0.2157, 0.8684, 0.9651], ["O", 0.0648, 0.0532, 0.9234], ["Si", 0.6945, 0.176, 0.6406], ["O", 0.9628, 0.9785, 0.6268], ["Si", 0.2663, 0.5222, 0.706], ["O", 0.8171, 0.1722, 0.8325], ["O", 0.2822, 0.4101, 0.7245], ["Si", 0.3155, 0.4109, 0.6507], ["O", 0.6634, 0.1436, 0.7768], ["Si", 0.9978, 0.5397, 0.713], ["Si", 0.1447, 0.1753, 0.9461], ["Si", 0.7107, 0.5111, 0.7963], ["O", 0.0475, 0.0034, 0.7847], ["O", 0.6193, 0.5238, 0.8225], ["O", 0.179, 0.7617, 0.6767], ["Si", 0.6774, 0.0049, 0.775], ["O", 0.5433, 0.6527, 0.7495], ["O", 0.404, 0.6869, 0.9662], ["Si", 0.2568, 0.2889, 0.747], ["O", 0.6029, 0.3073, 0.9177], ["O", 0.2255, 0.3332, 0.9363], ["O", 0.7508, 0.9676, 0.8692], ["O", 0.3418, 0.1642, 0.6255], ["Si", 0.4683, 0.7472, 0.7461], ["O", 0.3525, 0.7919, 0.8269], ["Si", 0.4446, 0.76, 0.8058], ["O", 0.6426, 0.3726, 0.6865], ["Si", 0.8355, 0.827, 0.6393], ["O", 0.4242, 0.1219, 0.6734], ["O", 0.2859, 0.1714, 0.7312], ["O", 0.2734, 0.9711, 0.9153], ["Zn", 0.8466, 0.5252, 0.6462], ["O", 0.8779, 0.8337, 0.6719], ["O", 0.8998, 0.5614, 0.6871], ["Si", 0.9747, 0.5478, 0.8292], ["O", 0.8918, 0.8824, 0.9628], ["Si", 0.984, 0.2913, 0.8324], ["O", 0.3058, 0.5148, 0.6736], ["O", 0.3961, 0.5772, 0.9169], ["Si", 0.6777, 0.9894, 0.9391], ["O", 0.6656, 0.9918, 0.9737], ["O", 0.7441, 0.6366, 0.7749], ["O", 0.591, 0.9122, 0.7468], ["Si", 0.7231, 0.0955, 0.8603], ["O", 0.5361, 0.1743, 0.7225], ["O", 0.329, 0.7723, 0.9208], ["Si", 0.9659, 0.5641, 0.9387], ["O", 0.6528, 0.4765, 0.8738], ["O", 0.3032, 0.6993, 0.6307], ["Si", 0.6112, 0.2086, 0.9408], ["Si", 0.6646, 0.6006, 0.8536], ["O", 0.7721, 0.2271, 0.8819], ["O", 0.0232, 0.3366, 0.8661], ["Si", 0.3079, 0.1459, 0.6579], ["Si", 0.423, 0.7144, 0.9333], ["O", 0.5981, 0.9003, 0.8015], ["O", 0.3641, 0.6804, 0.7189], ["O", 0.0223, 0.439, 0.8172], ["O", 0.0488, 0.5247, 0.9619], ["O", 0.5857, 0.8325, 0.9279], ["Zn", 0.9914, 0.1638, 0.6501], ["O", 0.8578, 0.5976, 0.9562], ["O", 0.8332, 0.6824, 0.6278], ["O", 0.2149, 0.7795, 0.8746], ["O", 0.5329, 0.1927, 0.8189], ["O", 0.3042, 0.9413, 0.7229], ["Si", 0.6993, 0.6762, 0.7452], ["Si", 0.0192, 0.9694, 0.6844], ["O", 0.7206, 0.2953, 0.965], ["O", 0.3734, 0.7207, 0.774], ["O", 0.4525, 0.6304, 0.818], ["O", 0.6928, 0.8196, 0.6297], ["O", 0.5576, 0.0488, 0.6273], ["O", 0.8154, 0.7513, 0.8528], ["Si", 0.0088, 0.1254, 0.784], ["Si", 0.7562, 0.4806, 0.7083], ["O", 0.2559, 0.1283, 0.9603], ["O", 0.4121, 0.1019, 0.7698], ["O", 0.0959, 0.226, 0.7574]]}, "definitions": "The barrier for holes is the channel's valence edge less the insulator's, and that for electrons is the insulator's conduction edge less the channel's. By our own rule, the glass's valence edge passes over one filled level for every 20 anions, which in oxides usually puts it 0.2 to 0.7 eV under the highest, and with nitrogen can put it further. Its conduction edge passes over up to as many empty levels that are spread over fewer than ten atoms.", "run_times": ["r²SCAN and HSE06 on the channel's crystal (4 atoms): 11 s on 16 vCPUs (Intel Xeon).", "melt, quench and vibrations of the glass with PET-MAD, 6 runs (116 atoms): 1,247 to 2,965 s each on 4 vCPUs (AMD EPYC, Intel Xeon).", "r²SCAN relaxation of the glass in the DFT code, 6 runs (116 atoms): 167 to 259 s each on 16 vCPUs (AMD EPYC, Intel Xeon).", "levels of the glass in the DFT code, once with HSE06 and twice with dielectric-dependent PBE0, 6 runs (116 atoms): 216 to 389 s each on 16 vCPUs (AMD EPYC, Intel Xeon).", "melt and quench of the insulator on the channel with PET-MAD, 10 runs (299 atoms): 785 to 2,115 s each on 16 vCPUs (AMD EPYC, Intel Xeon).", "r²SCAN relaxation of the stack in the DFT code, 10 runs (389 atoms): 312 to 669 s each on 16 vCPUs (AMD EPYC, Intel Xeon)."]}